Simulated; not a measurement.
{"formula": "NiRh6Ir", "space_group": "C2/m", "property": "orbital make-up of the electronic states", "method": {"name": "r²SCAN, with Löwdin's projections of the states", "program": "our DFT code", "known_error": "In our tests on 61 crystals, our DFT code and VASP agreed within 0.05 eV on a centre and 1 point on a share nine times in ten, but another choice of orbitals often changes a share by 10 to 60% of itself, and typically moves a centre by 0.1 eV, or by 0.3 for an early metal's d and 0.7 for a metal's p."}, "notes": ["Our DFT code projects the states on free atoms' orbitals, made orthogonal by Löwdin's method, and our own script averages over energy, so counts and shares are approximate.", "A shell's centre is the mean energy of the middle 80% of its filled states, over all its element's atoms, and its marks are the means around their 10% and 90% points. Its count includes its share of the bonds, so a formally empty shell has one too.", "Energies are from the Fermi level, and states are counted down to −12 eV. A shell may have gaps between its marks, so its centre is a mean and needn't be a level. Weight in a distant band can pull a mark far out, and the centre too.", "Densities of states are of both spins, and are converged to about 5%, except beside narrow peaks and in dips. Those at the Fermi level are averaged over about 0.1 eV, so beside a steep edge they take in its tail.", "The rest of the states lies in shells that aren't named, such as most elements' outer s, or in no orbital, as between the atoms. Most metals' empty p shells aren't projected on, so their neighbours' counts and shares take in part of that weight.", "These states are calculated without spin–orbit coupling, which would split Ir 5d.", "The remaining notes are on the crystal's structure and ground state.", "r²SCAN can give a metal moments that are too large, or that the real one lacks, and can choose the wrong order."], "caution": "The crystal's structure or ground state is in some doubt; see the notes after the results.", "structure": {"cell": {"a": 8.442, "b": 3.777, "c": 7.559, "beta": 116.67}, "sites": [["Ni", "2a", 0, 0, 0], ["Rh", "4i", 0.2467, 0, 0.3712], ["Rh", "4i", 0.2528, 0, 0.8787], ["Rh", "4i", 0.4988, 0, 0.2495], ["Ir", "2c", 0, 0, 0.5]], "relaxed_in": "r²SCAN", "starting_structure": "a calculated one from the Alexandria database"}, "values": {"filled_shells": {"Ni 3d": {"electrons_per_atom": 8.7, "centre_eV": -2.03, "lower_mark_eV": -4.1, "upper_mark_eV": -0.6}, "Rh 4d": {"electrons_per_atom": 8.2, "centre_eV": -3.18, "lower_mark_eV": -5.7, "upper_mark_eV": -0.7}, "Ir 5d": {"electrons_per_atom": 7.8, "centre_eV": -3.71, "lower_mark_eV": -6.0, "upper_mark_eV": -0.8}}, "states_at_the_fermi_level_per_eV_per_atom": 1.16, "mean_states_per_eV_per_atom_in_ranges_from_the_fermi_level": {"−1.5 to 0 eV": 1.34, "−0.3 to 0 eV": 1.18, "0 to 0.3 eV": 1.29, "0 to 1.5 eV": 1.0}, "shares_at_the_fermi_level_percent": {"Rh 4d": 70, "Ni 3d": 14, "Ir 5d": 11, "the rest": 5}, "states_at_the_fermi_level_per_eV_per_atom_of_its_element": {"Ni 3d": 1.3, "Rh 4d": 1.08, "Ir 5d": 0.99}}, "ground_state": {"method": "r²SCAN", "program": "our DFT code", "energy_above_hull_meV_per_atom": 20, "magnetic_order": "antiferromagnetic", "kind_of_order_is_decided_in_this_method": false}, "notes_on_the_results": {"notes": ["Within 1.5 eV of the Fermi level the density of states, per eV and atom and averaged over about 0.1 eV, is highest (1.61) at the lower end of that range. Within 1.5 eV of the Fermi level it is lowest (0.25) at the upper end of that range.", "The remaining notes are on the crystal's structure and ground state.", "The magnetic order is undecided, since the lowest states are too close to rank with confidence."]}, "run_times": {"this_property": ["Our DFT code, r²SCAN single point with density of states (16 atoms, 300 k-points, 1,805-point k-mesh for the density of states, spin-polarised): 2.5 min on 16 vCPUs (AMD EPYC)."]}}